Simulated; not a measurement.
{"formula": "Sr3La2UAs6", "space_group": "C2/m", "property": "electric field gradients and quadrupole couplings", "method": {"name": "r²SCAN+rVV10", "program": "dft", "known_error": "In our tests on 74 crystals, 83 quadrupole couplings of various elements lay typically 10% from the measured ones, and within 25% four times in five, though small ones can be far off."}, "notes": ["The gradients are for atoms at rest. Vzz is the tensor's principal value of largest size. A coupling is the size of eQVzz/h, for the isotope's tabulated quadrupole moment Q (Stone, IAEA, INDC(NDS)-0833, 2021). A site's number counts its element's sites in the structure's order.", "Spin–orbit coupling is left out, which can move the gradients at and beside U. In our tests it moved some heavy elements' by next to nothing, and Bi's in Bi₂Se₃ by over half.", "The remaining notes are on the crystal's structure and ground state.", "With spin–orbit coupling a gap in r²SCAN+rVV10 is usually too narrow, so it needn't be nearer the real one than the gap without."], "caution": "Some of these results are doubtful; see the notes after them.", "structure": {"cell": {"a": 7.52, "b": 13.011, "c": 7.545, "beta": 109.52}, "sites": [["Sr", "2a", 0, 0, 0], ["Sr", "4g", 0, 0.3291, 0], ["La", "4h", 0, 0.166, 0.5], ["U", "2d", 0, 0.5, 0.5], ["As", "4i", 0.2686, 0, 0.7218], ["As", "8j", 0.2284, 0.3459, 0.7238]], "relaxed_in": "r²SCAN+rVV10", "starting_structure": "a calculated one from the Alexandria database"}, "values": {"sites": {"Sr1": {"Vzz_1e21_V_per_m2": 4.86, "asymmetry": 0.66, "isotope": "87Sr", "quadrupole_coupling_size_MHz": 35.8, "highest_NQR_line_MHz": 5.75}, "Sr2": {"Vzz_1e21_V_per_m2": -2.67, "asymmetry": 0.06, "isotope": "87Sr", "quadrupole_coupling_size_MHz": 19.7, "highest_NQR_line_MHz": 3.28}, "La": {"Vzz_1e21_V_per_m2": 3.66, "asymmetry": 0.02, "isotope": "139La", "quadrupole_coupling_size_MHz": 18.2, "highest_NQR_line_MHz": 3.9}, "U": {"Vzz_1e21_V_per_m2": null}, "As1": {"Vzz_1e21_V_per_m2": -1.01, "asymmetry": 0.46, "Vzz_axis": "at 54° to its shortest bond (to U)", "isotope": "75As", "quadrupole_coupling_size_MHz": 7.58, "highest_NQR_line_MHz": 3.92}, "As2": {"Vzz_1e21_V_per_m2": -1.05, "asymmetry": 0.81, "Vzz_axis": "at 57° to its shortest bond (to U)", "isotope": "75As", "quadrupole_coupling_size_MHz": 7.93, "highest_NQR_line_MHz": 4.38}}}, "ground_state": {"method": "r²SCAN+rVV10", "program": "dft", "energy_above_hull_meV_per_atom": 40, "magnetic_order": "none"}, "notes_on_the_results": {"notes": ["In 10²¹ V/m², Vzz comes out as −2.8 (asymmetry 0.96) at U. That isn't given as a value, since the f shell may be partly filled, and this calculation can't be relied on for which of its orbitals are filled.", "By Löwdin's projections, As1's p orbital along the axis of Vzz holds 1.28 electrons, and the two across it 1.28 each on average; As2's p orbital along the axis of Vzz holds 1.29 electrons, and the two across it 1.29 each on average. These counts move charge from anions to cations, so they compare only between sites with like neighbours, and to about 0.03 electron. In our tests an imbalance of under 0.2 electron followed the gradient poorly.", "Where the asymmetry is near 1, Vzz's sign and axis say little.", "The remaining notes are on the crystal's structure and ground state.", "At its size, the gap in r²SCAN+rVV10 is typically 20 to 40% too narrow, by our tests, and can be under half the real one."]}, "run_times": {"this_property": ["r²SCAN+rVV10 single point with electric field gradients (12 atoms, 5×5×5 k-mesh): 33 s on 16 vCPUs (Intel Xeon).", "r²SCAN+rVV10 single point (12 atoms, 5×5×5 k-mesh): 37 s on 16 vCPUs (Intel Xeon).", "Together these used 19 vCPU-minutes."]}}